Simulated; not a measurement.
{"material": "amorphous Hf₆₇La₂₃Ba₁₀ oxide", "family": "amorphous high-κ oxides", "design": {"base": "Hf", "second": "Ba", "second_percent": 10, "third": "La", "third_percent": 23, "fourth": null, "fourth_percent": 0, "nitrogen": 0}, "nominal_atomic_percent": {"Ba": 3.59, "Hf": 24.06, "La": 8.26, "O": 64.09}, "method": "The learned potential PET-MAD-S 1.6 cooled 6 melts of about 99 atoms (starting temperature 4300 to 4500 K) at 95 to 99 K/ps, with its pressure corrected to DFT's, to 45% of their starting temperature, and then to 300 K in a few ps. r²SCAN+rVV10 then relaxed each glass's atoms and volume at 0 K. Springs kept the hot anions from pairing. So fast a quench leaves more disorder than a real glass has, and the composition may really crystallise or unmix. VASP then calculated the cells in r²SCAN+rVV10 at one k-point, without spin. A cell counts as relaxed if no force is over 0.15 eV/Å. A learned potential proposes how the ions follow a strain or a field, and directions in which it slides are pinned. That can leave one cell's modulus a fifth too high. The moduli are Voigt's averages, an upper bound. Neighbours are counted within 1.32 times the cation's usual distance to its three nearest anions, and their means are over the cations. The mean bond length averages each kind of bond's median. The formation energy is from the elements' crystals and molecules, whose runs had their own cutoff and k-meshes, with no correction. The electrons' responses are plain r²SCAN's. The spectrum is of independent electrons on a finer mesh, with the empty bands raised by HSE06's shift. Tauc's line is fitted where α is 30,000 to 200,000 per cm, and no gap is given where it ends well below the cells' lowest transitions. The index is at 633 nm, from ε∞ in a finite field, with that spectrum's dispersion.", "check_against_measurements": {"summary": "Against measurements on dense films and bulk glasses of oxides and oxynitrides, this method's mean error, and its root-mean-square error in a change, were: density 1% low and 5% (45 cases); Young's modulus 18% low and 21% (29 cases); index 1% high and 3% (34 cases); dielectric constant κ 3% low and 37% (76 cases); Tauc gap 13% low and 23% (31 cases, and 1 with no value). Over amorphous materials of all sorts, they were 1% high and 2% for 50 bond lengths, and 1% high and 13% for 53 coordination numbers. No formation energy or thermal conductivity was compared.", "properties": {"density": {"bar": "met", "least_change_taken_as_resolved": "12%"}, "Young's modulus": {"bar": "missed, with an error in a change of 21% (23% among films), against a bar of 11% and 64% for predicting no change", "least_change_taken_as_resolved": "26%"}, "refractive index": {"bar": "missed, with an error in a change of 4.1% among films, against a bar of 3.5% and 19% for predicting no change", "least_change_taken_as_resolved": "7%"}, "dielectric constant κ": {"bar": "missed, with an error in a change of 37% (45% among films), against a bar of 15% and 90% for predicting no change", "least_change_taken_as_resolved": "57%"}, "Tauc gap": {"bar": "missed, with an error in a change of 23%, against a bar of 9% and 39% for predicting no change", "least_change_taken_as_resolved": "26%"}, "mean bond length": {"bar": "missed, with an error in a change of 2.7% among films, against a bar of 2% and 22% for predicting no change", "least_change_taken_as_resolved": "4%"}, "mean coordination number": {"bar": "missed, with an error in a change of 13% (15% among films), against a bar of 10% and 69% for predicting no change", "least_change_taken_as_resolved": "17%"}}}, "density_g_per_cm3": {"mean": 8.033, "standard_error": 0.083, "cells": 6}, "youngs_modulus_gpa": {"mean": 111.502, "standard_error": 5.313, "cells": 6}, "refractive_index": {"mean": 2.015, "standard_error": 0.013, "cells": 4}, "static_dielectric_constant": {"mean": 18.861, "standard_error": 1.204, "cells": 4}, "tauc_gap_ev": {"mean": 5.574, "standard_error": 0.033, "cells": 4}, "mean_coordination": {"mean": 6.549, "standard_error": 0.08, "cells": 6}, "mean_bond_length_angstrom": {"mean": 2.284, "standard_error": 0.007, "cells": 6}, "formation_energy_ev_per_atom": {"mean": -3.722, "standard_error": 0.008, "cells": 6}, "reuss_lower_bound_on_youngs_modulus_gpa": 102.852, "neighbours": {"Ba": {"O": {"number": 7.773, "median_distance_angstrom": 2.81}}, "Hf": {"O": {"number": 6.091, "median_distance_angstrom": 2.095}}, "La": {"O": {"number": 7.354, "median_distance_angstrom": 2.496}}, "O": {"Ba": {"number": 0.45, "median_distance_angstrom": 2.81}, "Hf": {"number": 2.292, "median_distance_angstrom": 2.095}, "La": {"number": 0.929, "median_distance_angstrom": 2.496}}}, "spectrum": {"note": "Near and below the gap it includes the defect states that so fast a quench leaves.", "photon_energy_ev": [4.6, 5.1, 5.6, 6.1, 6.6, 7.1, 7.6, 8.1, 8.6], "epsilon_2": [0.0, 0.0, 0.047, 0.415, 1.51, 3.129, 4.196, 4.622, 4.829]}, "notes_on_the_results": {"remarks": ["HSE06's highest filled and lowest empty levels at Γ, which may be a defect's, lie 5.10, 5.28, 5.30, 5.47 eV apart in the cells. It puts the six levels on each side of the gap 1.11 eV further apart, on average, than r²SCAN does.", "Tauc's line is fitted to the cells' mean r²SCAN spectrum of independent electrons, raised by that much, where α is 30,000 to 200,000 cm⁻¹. α first reaches 10,000 cm⁻¹ at 5.70 eV and 100,000 cm⁻¹ at 6.35 eV.", "The cells' own indices are 1.986, 2.048, 2.018, 2.010, and those cells' mean density is 7.973 g/cm³."]}, "run_times": ["melt and quench on the learned potential PET-MAD-S 1.6 (with VASP's single points, to correct its pressure), 6 runs (97 to 100 atoms): 8,253 to 9,124 s each on 4 vCPUs (AMD EPYC).", "r²SCAN+rVV10 relaxation in VASP, 6 runs (97 to 100 atoms): 469 to 2,163 s each on 16 vCPUs (AMD EPYC, Intel Xeon).", "r²SCAN response to a field in VASP, 4 runs (98 to 100 atoms): 1,581 to 5,812 s each on 16 vCPUs (AMD EPYC, Intel Xeon).", "r²SCAN+rVV10 force constants in VASP, 4 runs (98 to 100 atoms): 1,235 to 1,887 s each on 16 vCPUs (AMD EPYC).", "r²SCAN+rVV10 elastic constants in VASP, 6 runs (97 to 100 atoms): 2,081 to 6,362 s each on 16 vCPUs (AMD EPYC).", "HSE06 levels in VASP, 4 runs (98 to 100 atoms): 406 to 781 s each on 16 vCPUs (AMD EPYC).", "r²SCAN optical spectrum in VASP, 4 runs (98 to 100 atoms): 1,144 to 1,512 s each on 16 vCPUs (AMD EPYC, Intel Xeon)."]}